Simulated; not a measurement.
{"material": "amorphous Si₇₅H₂₅ at 1.947 g/cm³", "family": "covalent amorphous films", "design": {"base": "Si", "second": "H", "second_percent": 25, "third": null, "third_percent": 0, "fourth": null, "fourth_percent": 0, "packing": 88}, "nominal_atomic_percent": {"H": 25.0, "Si": 75.0}, "method": "One cell of this glass, which learned potentials quenched from the melt and DFT then relaxed. One cell's values scatter about the glass's. Springs hindered gas molecules from forming while it was hot, and where there is Si they also hinder any O from bonding to C or H. The density is an input. So fast a quench leaves far more dangling bonds than a real film has, and the composition may really crystallise or unmix. VASP then calculated the cells in r²SCAN+rVV10 at one k-point, without spin. A cell counts as relaxed if no force is over 0.15 eV/Å. A learned potential proposes how the ions follow a strain or a field, and directions in which it slides are pinned. That can leave one cell's modulus a fifth too high. The moduli are Voigt's averages, an upper bound. Neighbours are counted within 0.4 Å of the sum of their covalent radii but not across four-membered rings, and their means are over the atoms other than hydrogen. The mean bond length averages each kind of bond's median, and leaves out bonds to hydrogen. The formation energy is from the elements' crystals and molecules, whose runs had their own cutoff and k-meshes, with no correction. The electrons' responses are plain r²SCAN's. The spectrum is of independent electrons on a finer mesh, with the empty bands raised by HSE06's shift. The index is at 633 nm, from ε∞ in a finite field, with that spectrum's dispersion. A defect's absorption can pull a cell's index below √ε∞.", "check_against_measurements": {"summary": "Against measurements on deposited films, at their measured densities, this method's mean error, and its root-mean-square error in a change, were: Young's modulus 15% high and 31% (9 cases, and 4 with no value); index 31% high and 76% (10 cases, and 7 with no value); dielectric constant κ 4% low and 23% (13 cases, and 1 with no value). Over amorphous materials of all sorts, they were 1% high and 2% for 50 bond lengths, and 1% high and 13% for 53 coordination numbers. The index did no better than predicting no change. No formation energy or thermal conductivity was compared.", "properties": {"Young's modulus": {"bar": "missed, with an error in a change of 31%, against a bar of 22% and 143% for predicting no change", "least_change_taken_as_resolved": "37%"}, "dielectric constant κ": {"bar": "missed, with an error in a change of 23%, against a bar of 15% and 40% for predicting no change", "least_change_taken_as_resolved": "27%"}, "mean bond length": {"bar": "missed, with an error in a change of 2.7% among films, against a bar of 2% and 22% for predicting no change", "least_change_taken_as_resolved": "4%"}, "mean coordination number": {"bar": "missed, with an error in a change of 13% (15% among films), against a bar of 10% and 69% for predicting no change", "least_change_taken_as_resolved": "17%"}}, "failed": {"refractive index": "an error in a change of 76%, against a bar of 3.5% and 18% for predicting no change"}}, "caution": "Some of these results are doubtful; see the notes after them.", "doubts": ["Its gap in r²SCAN is under 0.25 eV on the spectrum's finer mesh, and defect levels often inflate such a cell's ε∞, which here is 9.9."], "atoms_in_the_cell": {"H": 30, "Si": 90}, "density_g_per_cm3": 1.947, "youngs_modulus_gpa": 67.921, "mean_coordination": 4.0, "mean_bond_length_angstrom": 2.346, "formation_energy_ev_per_atom": 0.216, "pressure_gpa": 0.487, "static_dielectric_constant": 10.922, "refractive_index": 3.463, "bulk_modulus_gpa": 42.102, "shear_modulus_gpa": 27.585, "electronic_dielectric_constant": 9.87, "hse06_gap_between_levels_at_gamma_ev": 0.756, "failures": [], "structure_from_the_learned_potential": {"cubic_cell_side_angstrom": 12.969, "positions_angstrom": {"H": [[2.56, 8.624, 3.09], [2.078, 10.486, 2.212], [11.995, 7.766, 3.165], [1.897, 8.634, 0.353], [3.739, 5.68, 8.034], [5.438, 12.862, 11.113], [12.56, 3.39, 2.857], [9.039, 8.31, 4.022], [4.398, 6.66, 1.655], [5.363, 10.681, 10.212], [2.17, 2.698, 8.317], [6.326, 9.146, 3.535], [2.784, 4.658, 2.286], [4.316, 10.567, 12.451], [0.154, 5.6, 10.508], [12.786, 4.468, 7.614], [12.239, 3.679, 12.442], [2.377, 1.669, 12.437], [4.836, 8.828, 10.031], [2.644, 8.021, 9.921], [0.971, 6.032, 1.608], [4.077, 8.667, 0.901], [1.409, 7.19, 8.563], [4.348, 2.176, 11.653], [0.434, 1.216, 9.44], [0.998, 6.037, 5.943], [2.757, 4.747, 4.758], [4.327, 6.039, 11.504], [7.3, 7.24, 4.584], [11.94, 5.538, 0.547]], "Si": [[12.092, 0.53, 9.641], [4.397, 0.401, 1.625], [0.817, 0.319, 1.867], [2.488, 7.432, 3.978], [0.433, 10.126, 8.85], [4.703, 5.727, 6.891], [1.614, 0.695, 4.024], [9.689, 8.636, 7.743], [10.159, 11.048, 4.924], [7.411, 2.155, 12.449], [9.113, 3.246, 2.688], [9.128, 7.346, 2.676], [4.244, 7.503, 5.474], [6.019, 11.992, 10.047], [8.906, 5.651, 12.806], [11.027, 10.066, 10.866], [6.48, 11.691, 6.227], [11.478, 1.375, 5.343], [0.945, 9.605, 12.712], [6.65, 2.68, 9.333], [0.749, 11.035, 2.637], [3.533, 9.072, 9.366], [7.45, 6.985, 1.154], [1.016, 11.54, 4.891], [3.932, 9.176, 7.054], [0.873, 7.508, 5.619], [8.608, 12.553, 5.873], [10.489, 1.423, 3.199], [2.999, 11.035, 6.015], [7.488, 8.096, 8.199], [7.58, 12.052, 1.795], [11.15, 2.668, 12.483], [9.919, 3.419, 8.352], [6.974, 2.533, 3.278], [5.526, 3.034, 11.357], [8.318, 1.3, 10.422], [5.372, 11.303, 2.305], [12.939, 8.816, 10.773], [12.286, 12.041, 11.424], [2.215, 1.795, 7.13], [11.68, 1.07, 1.23], [9.988, 8.818, 5.399], [2.405, 11.132, 9.578], [11.083, 6.461, 12.729], [5.479, 5.237, 12.023], [11.018, 12.014, 0.384], [7.58, 2.611, 5.583], [5.821, 4.546, 3.5], [5.977, 1.972, 7.211], [10.508, 2.108, 10.238], [5.416, 12.807, 7.938], [6.276, 9.479, 6.787], [1.703, 5.536, 2.81], [11.368, 5.308, 5.0], [11.399, 4.95, 7.327], [4.984, 9.788, 0.556], [0.469, 8.056, 7.808], [7.523, 4.973, 5.184], [4.109, 2.227, 5.854], [11.96, 12.097, 5.869], [9.842, 10.7, 8.977], [8.295, 11.948, 10.417], [3.055, 12.589, 7.791], [12.102, 6.688, 10.61], [1.647, 11.637, 11.786], [0.187, 4.163, 4.002], [9.226, 9.26, 12.352], [4.785, 11.693, 4.589], [11.775, 11.729, 8.164], [9.134, 3.45, 0.388], [10.588, 8.311, 1.072], [6.878, 8.704, 12.673], [6.291, 8.308, 4.769], [6.586, 1.151, 1.403], [12.127, 10.086, 1.226], [9.089, 12.54, 3.522], [3.945, 0.809, 3.953], [6.992, 5.915, 7.325], [7.668, 8.114, 10.595], [7.567, 5.83, 10.956], [7.93, 4.555, 8.987], [11.792, 7.56, 4.634], [0.646, 2.299, 5.407], [11.347, 7.05, 8.398], [5.544, 5.729, 1.445], [9.398, 5.262, 3.819], [4.147, 4.361, 5.118], [2.464, 0.398, 0.24], [8.794, 11.515, 12.749], [9.506, 1.762, 6.574]]}}, "structure_relaxed_by_dft": {"cubic_cell_side_angstrom": 12.969, "positions_angstrom": {"H": [[2.492, 8.664, 3.105], [2.09, 10.483, 2.203], [11.831, 7.865, 3.283], [1.929, 8.63, 0.341], [3.71, 5.789, 7.976], [5.447, 12.869, 11.102], [12.524, 3.381, 2.897], [8.914, 8.628, 3.395], [4.49, 6.723, 1.601], [5.358, 10.688, 10.156], [2.183, 2.756, 8.333], [6.431, 9.263, 3.597], [2.69, 4.751, 2.16], [4.38, 10.62, 12.436], [0.344, 5.575, 10.46], [12.766, 4.438, 7.588], [12.263, 3.566, 12.474], [2.312, 1.7, 12.491], [4.828, 8.839, 10.09], [2.63, 8.034, 9.939], [0.806, 6.163, 1.694], [4.078, 8.633, 0.793], [1.44, 7.133, 8.561], [4.336, 2.142, 11.631], [0.458, 1.231, 9.552], [0.973, 6.029, 5.944], [2.748, 4.775, 4.71], [4.376, 6.076, 11.488], [7.322, 7.225, 4.438], [11.991, 5.386, 0.521]], "Si": [[12.113, 0.526, 9.67], [4.395, 0.413, 1.664], [0.782, 0.28, 1.895], [2.461, 7.461, 3.982], [0.427, 10.093, 8.868], [4.693, 5.797, 6.848], [1.582, 0.683, 4.053], [9.758, 8.661, 7.882], [10.116, 10.937, 5.091], [7.411, 2.149, 12.467], [9.124, 3.294, 2.725], [9.185, 7.414, 2.57], [4.291, 7.579, 5.389], [6.021, 12.0, 10.02], [8.975, 5.609, 12.711], [11.088, 10.087, 10.799], [6.481, 11.677, 6.238], [11.473, 1.365, 5.37], [0.967, 9.608, 12.724], [6.647, 2.655, 9.327], [0.75, 10.993, 2.654], [3.538, 9.072, 9.38], [7.548, 6.956, 1.059], [1.015, 11.508, 4.91], [3.958, 9.167, 7.064], [0.841, 7.505, 5.616], [8.625, 12.53, 5.96], [10.45, 1.404, 3.244], [3.001, 11.028, 6.048], [7.546, 8.098, 8.246], [7.571, 11.997, 1.865], [11.133, 2.596, 12.495], [9.9, 3.433, 8.352], [6.982, 2.54, 3.271], [5.517, 3.006, 11.359], [8.317, 1.276, 10.445], [5.326, 11.29, 2.333], [12.956, 8.774, 10.806], [12.283, 12.03, 11.455], [2.189, 1.828, 7.162], [11.614, 0.993, 1.262], [9.732, 8.698, 5.557], [2.393, 11.131, 9.598], [11.19, 6.336, 12.672], [5.489, 5.217, 12.009], [10.968, 11.927, 0.404], [7.576, 2.648, 5.569], [5.822, 4.554, 3.48], [5.963, 1.991, 7.192], [10.5, 2.099, 10.226], [5.391, 12.819, 7.915], [6.324, 9.467, 6.822], [1.636, 5.593, 2.803], [11.362, 5.389, 5.009], [11.38, 4.954, 7.321], [4.969, 9.799, 0.565], [0.499, 8.014, 7.818], [7.5, 5.031, 5.152], [4.078, 2.256, 5.856], [11.95, 12.082, 5.867], [9.833, 10.767, 8.985], [8.294, 11.919, 10.467], [3.017, 12.609, 7.799], [12.232, 6.599, 10.59], [1.65, 11.648, 11.82], [0.159, 4.196, 4.016], [9.342, 9.094, 12.175], [4.768, 11.697, 4.612], [11.803, 11.739, 8.164], [9.135, 3.437, 0.415], [10.683, 8.204, 0.949], [6.917, 8.777, 12.696], [6.402, 8.34, 4.774], [6.605, 1.118, 1.419], [12.138, 10.031, 1.245], [9.118, 12.447, 3.589], [3.915, 0.807, 3.987], [6.988, 5.945, 7.306], [7.648, 8.094, 10.626], [7.578, 5.782, 10.925], [7.906, 4.554, 8.953], [11.695, 7.681, 4.764], [0.634, 2.326, 5.418], [11.377, 7.019, 8.448], [5.601, 5.743, 1.415], [9.394, 5.359, 3.827], [4.13, 4.388, 5.1], [2.449, 0.416, 0.274], [8.728, 11.341, 12.78], [9.48, 1.762, 6.572]]}}, "notes_on_the_results": {"known_limit": "A later test found that the cells of amorphous Si₇₅H₂₅ at 1.947 g/cm³ (a packing of 88) have partly unmixed. On average, Si is 96% of the atoms in a cell's richer half and 57% in the other, where a random mix would give about 81% and 69%. The means over the cells may therefore depend on their size, and needn't be a uniform film's. "}, "run_times": ["melt and quenches on learned NEPs in LAMMPS, and an anneal on PET-MAD-S 1.6, 6 runs (120 atoms): 5,504 to 5,695 s each on 4 vCPUs (AMD EPYC).", "r²SCAN+rVV10 relaxation in VASP, 6 runs (120 atoms): 281 to 620 s each on 16 vCPUs (AMD EPYC, Intel Xeon).", "r²SCAN response to a field in VASP, 4 runs (120 atoms): 769 to 1,935 s each on 16 vCPUs (AMD EPYC, Intel Xeon).", "r²SCAN+rVV10 force constants in VASP, 4 runs (120 atoms): 540 to 1,011 s each on 16 vCPUs (AMD EPYC).", "r²SCAN+rVV10 elastic constants in VASP, 6 runs (120 atoms): 478 to 1,326 s each on 16 vCPUs (AMD EPYC, Intel Xeon).", "HSE06 levels in VASP, 4 runs (120 atoms): 70 to 123 s each on 16 vCPUs (AMD EPYC).", "r²SCAN optical spectrum in VASP, 4 runs (120 atoms): 347 to 384 s each on 16 vCPUs (AMD EPYC, Intel Xeon)."]}